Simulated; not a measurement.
{"formula": "WS2", "space_group": "P6_3/mmc", "property": "point defect", "of": {"defect": "In on W's site"}, "method": {"name": "r²SCAN+rVV10 supercell at one k-point, searched from several starting structures in PBEsol, corrected for its size, and set against HSE06's band edges, with the energies of the states that are stable or nearly so from a larger supercell of 114 atoms", "program": "VASP 6.6.1, with our DFT code for the band edges and the permittivity, and pydefect 0.10.1 for the correction", "known_error": "This sort of defect wasn't checked systematically, but donors' levels deeper than 0.1 eV were 0.4 eV from measured ones on average, and anion vacancies' 0.6 eV; formation energies were 0.5 eV off for Schottky and Frenkel pairs, nearly all in halides, and a like calculation of neutral oxygen vacancies was 0.8 eV off; those tests had no larger supercell."}, "notes": ["Charges from +1 to −1 were calculated, in a supercell of 54 atoms whose images lie 9.5 Å apart. There, at one mean-value k-point, away from Γ, VASP relaxed twelve defect structures with PBEsol, and then, with r²SCAN+rVV10, the best at each charge that the defect held. A relaxation stops, often at its first step in the second functional, once it is predicted to gain under 4 meV more in the first or 8 meV in the second, and that gain is counted. One that runs out of steps may have up to 50 meV left. The size correction (after Kumagai and Oba) uses a static permittivity of 5.4 to 13.3 by axis.", "The remaining notes are on the crystal's structure and ground state.", "The gap in r²SCAN+rVV10 is typically 20 to 30% too narrow, by our tests."], "caution": "Some of these results are doubtful; see the notes after them.", "values": {"host_band_gap_eV": 1.58, "stable_charges": [0, -1], "further_charges_may_be_stable": true, "transition_levels": [{"charges": "0/-1", "above_valence_band_eV": 0.44, "below_conduction_band_eV": 1.13}], "formation_energy_with_fermi_level_at_valence_band_top_eV": {"+1": 4.48, "0": 4.22, "-1": 4.66}, "formation_energy_with_fermi_level_in_mid_gap_eV": null, "growth_for_these_energies": {"favours_the_defect": "most", "chemical_potentials_from_elements_at_0_K_eV": {"In": -1.93, "W": -2.75}, "in_equilibrium_with": ["elemental S", "solid In₂S₃ from the Materials Project"]}, "unpaired_electrons": {"0": 1, "-1": null}, "capture_of_a_carrier": {"charge_before": 0, "captures": "electron", "zero_phonon_line_eV": 1.13, "relaxation_energy_eV": 0.05, "mean_phonon_energy_meV": null, "huang_rhys_factor": null, "classical_barrier_to_nonradiative_capture_eV": null, "emission_peak_if_radiative_eV": 1.08, "emission_width_at_300_K_eV": 0.12}}, "structure": {"cell": {"a": 3.17, "c": 12.492}, "sites": [["W", "2c", "1/3", "2/3", 0.25], ["S", "4f", "1/3", "2/3", 0.6249]], "relaxed_in": "r²SCAN+rVV10", "starting_structure": "a measured one from the Crystallography Open Database"}, "ground_state": {"method": "r²SCAN+rVV10", "program": "our DFT code", "energy_above_hull_meV_per_atom": 0, "magnetic_order": "none"}, "notes_on_the_results": {"notes": ["Aligned by the mean electrostatic potential, HSE06's valence-band top lies 0.23 eV below r²SCAN+rVV10's, and its conduction-band bottom 0.20 eV above r²SCAN+rVV10's, whose gap is 1.15 eV with the supercell's settings. These values leave out spin–orbit coupling, which narrows the ground state's gap by 0.05 eV. Unless it is said below, a deep level stays put while those edges move, so its depth changes by that edge's shift.", "With r²SCAN+rVV10, VASP also relaxed the states that are stable or nearly so in a larger supercell, of 114 atoms whose images lie 13.8 Å apart, and corrected them likewise. That changed their energies by +0.01 eV at +1, −0.09 eV at 0 and −0.11 eV at −1. The results include those changes, while the structures, the relaxation that follows a capture and any other state's energy are the first cell's. Counting from the valence-band top, the first cell alone gave (0/−1) at 0.47 eV. A still larger cell might move the formation energy by up to as much again, either way.", "No positive state was found to be stable in the gap (though the crossing (+1/0) lies only 0.27 eV inside the valence band).", "At a charge of −1, it has 6 S at 2.54 to 2.57 Å, where W had 6 S at 2.41 Å. At a charge of 0, with one unpaired electron and 70% of the atoms' spin on three W, it has 6 S at 2.55 Å, where W had 6 S at 2.41 Å.", "At a charge of 0 the defect can capture an electron from the conduction-band bottom, which frees 1.13 eV. The atoms then move, by 1.1 amu^½ Å in mass-weighted distance, and give 0.05 eV to phonons, so the emission peaks at 1.08 eV. They relax too little within the cell for the phonons' energy to be told from noise, but by a classical estimate the band is 0.12 eV wide at half its height at 300 K. As it came, that energy is 29 meV, for a Huang–Rhys factor of 1.8, which is only for information. The two states' parabolas cross 5.4 eV up, which is the classical barrier to capture without light. Any error in HSE06's gap passes into these energies. With so little relaxation the barrier can't be told from noise either. In our tests in GaN, this method's emission peaks were 0.15 to 0.9 eV too low.", "The spin isn't settled, since in the first supercell, with two unpaired electrons the charge of −1 lies only about 0.08 eV higher than with none.", "These numbers aren't settled, and are only for information. In mid-gap the formation energy came out at 3.87 eV.", "No charge more negative than −1 was calculated, though it may reach one, so a level may be missing, and the formation energy too high. This In has three valence electrons fewer than the W that it replaces, so the defect could take electrons as far as a charge of −3, and may well have further acceptor levels. Each charge's spin was chosen at a k-point that splits degenerate levels, and in PBEsol unless another came close there, so a higher one may be the true one. Only the nearest neighbours are listed, so longer bonds may be left out.", "The functionals r²SCAN+rVV10, HSE06 and DD-RSH-CAM agree that this defect can turn negative (an acceptor level), and that it is stable at a charge of 0 and −1. A level counts here however deep it is, and needn't dope the crystal. Further charges may be stable in each. The one level that can be compared is (0/−1): r²SCAN+rVV10, HSE06 and DD-RSH-CAM put it 28%, 28% and 30% of the way up their gaps, and differ by 2% of the gap. These results aren't independent: each hybrid starts from r²SCAN+rVV10's structures and spins and tries no other charge, and r²SCAN+rVV10 takes HSE06's band edges.", "Across a series of dopants on W's site in this crystal, r²SCAN+rVV10, HSE06 and DD-RSH-CAM agree on the trend of the levels that all three give as values. Among 7 dopants, 22 pairs of those levels have the same charges and lie at least 5% of the gap apart in some functional, and all three put 22 of these pairs in the same order. That leaves out any level that one of them doesn't settle, on which they may agree less. On whether a dopant can turn positive, negative, both or neither anywhere in the gap, they agree for 7 of the 7 whose stable charges all three give."]}, "run_times": {"this_property": ["Our DFT code, r²SCAN single point, 2 runs (6 atoms): 5 s (98 k-points) and 5 s (432 k-points) on 4 vCPUs (AMD EPYC).", "Our DFT code, r²SCAN single point with band energies, 4 runs (6 atoms): from 4 s (98 k-points, bands at 7 k-points) to 5 s (98 k-points, bands at 21 k-points) on 4 vCPUs (AMD EPYC), summing to 18 s.", "Our DFT code, HSE06 single point with band energies (6 atoms, 243 k-points, bands at 4 k-points): 33 s on 16 vCPUs (AMD EPYC).", "Our DFT code, r²SCAN DFPT Γ-point phonons, permittivity and Born charges with their ground state (6 atoms, 243 k-points, further k-points of its own for the field's response): 18 s on 16 vCPUs (AMD EPYC).", "pydefect, finite-size charge corrections, 16 runs: 2 s each on 4 vCPUs (Intel Xeon), summing to 32 s.", "Its runs, timed or not, include those on the perfect crystal, and any on an element, but not those behind its hull of competing phases."]}}